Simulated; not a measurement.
{"formula": "InSb", "space_group": "F-43m", "property": "point defect", "of": {"defect": "interstitial Ru"}, "method": {"name": "DD-RSH-CAM supercell at one k-point, with the atoms relaxed from where r²SCAN+rVV10 left them after a search in PBEsol, and corrected for its size", "program": "VASP 6.6.1, with our DFT code for the band gap and the permittivities, and pydefect 0.10.1 for the correction", "known_error": "Only four levels of V to Ni in semiconductors were checked, which were 0.5 eV from measured ones on average and up to 1.2; those tests had no relaxation in the hybrid and no 4d or 5d guest. This method failed a later check on impurities in Ge, which was that check's only host with a gap under 1 eV. It missed 3 of 7 measured levels, and we allowed at most a fifth. With each missed one put at a band edge, it was off by 30% of the gap on average, and a guess of mid-gap by 38%. That leaves out 23 more, which it hadn't settled or hadn't been run for."}, "notes": ["Those differ slightly, which adds to the error of any difference between the runs, and can by itself fail a check.", "Charges from +4 to −2 were calculated, in a supercell of 54 atoms whose images lie 13.8 Å apart. There, at one mean-value k-point, away from Γ, VASP relaxed 25 defect structures with PBEsol, and then, with r²SCAN+rVV10, the best at each charge that the defect held. A relaxation stops, often at its first step in the second functional, once it is predicted to gain under 4 meV more in the first or 8 meV in the second, and that gain is counted. One that runs out of steps may have up to 50 meV left. The size correction (after Kumagai and Oba) uses a static permittivity of 16.0, from our DFT code's perturbation theory with r²SCAN. That functional gives this crystal a direct gap of only 0.12 eV, so the permittivity is a rough one, from a coarse k-mesh that avoids the points of high symmetry.", "Where Ru has a partly filled d or f shell, its levels are less sure, since its starting structures and spins come from semilocal functionals, and a hybrid too can misplace such a shell.", "Each charge's spin was chosen at a k-point that splits degenerate levels, and in PBEsol unless another came close there, so a higher one may be the true one. Only its likeliest places were calculated, so a lower one may have been missed. Only the nearest neighbours are listed, so longer bonds may be left out.", "The remaining notes are on the crystal's structure and ground state.", "With spin–orbit coupling a gap in r²SCAN+rVV10 is usually too narrow, so it needn't be nearer the real one than the gap without."], "caution": "Some of these results are doubtful; see the notes after them.", "values": {"host_band_gap_eV": 0.41, "stable_charges": [1, 0], "further_charges_may_be_stable": true, "transition_levels": [{"charges": "+1/0", "above_valence_band_eV": null, "below_conduction_band_eV": null}]}, "structure": {"cell": {"a": 6.521}, "sites": [["In", "4a", 0, 0, 0], ["Sb", "4c", 0.25, 0.25, 0.25]], "relaxed_in": "r²SCAN+rVV10", "starting_structure": "a measured one from the Crystallography Open Database"}, "ground_state": {"method": "r²SCAN+rVV10", "program": "our DFT code", "energy_above_hull_meV_per_atom": 0, "magnetic_order": "none"}, "notes_on_the_results": {"notes": ["VASP then relaxed the perfect cell and eight of the defect's structures in DD-RSH-CAM, on the same lattice but without dispersion forces. The perfect cell's atoms hardly moved. The valence-band top is the perfect cell's highest level, moved by r²SCAN's step from its k-point to the true top, and the gap of 0.4 eV is DD-RSH-CAM's by our DFT code. Spin–orbit coupling is left out, and may narrow that gap by up to a few tenths of an eV. DD-RSH-CAM's share of exact exchange falls from 100% at short range to 6% at long range, which is the inverse of the crystal's electronic permittivity, and is half way between at 0.4 Å.", "With r²SCAN+rVV10, VASP also ran the states that are stable or nearly so in a larger supercell, of 128 atoms whose images lie 18.4 Å apart, but not every run there finished and came to rest. So they all keep the first cell's energies.", "As the Fermi level rises through the gap, the defect's charge goes from +1 to 0. (+1/0) isn't settled: at a charge of 0, a further electron may well be held like the one before it, but this method can't show by how much. It isn't known whether the defect can turn negative.", "Counting from the valence-band top, the study from r²SCAN+rVV10's energies, in HSE06's gap of 0.4 eV, has (+2/+1) at 0.04 eV; (+1/0) at 0.27 eV. That puts (+2/+1) 0.33 eV and (+1/0) 0.10 eV below HSE06's conduction-band bottom.", "At a charge of +1, with one unpaired electron and 83% of the atoms' spin on one Ru, it has 3 Sb at 2.68 Å and 3 In at 2.70 to 2.94 Å.", "At a charge of +2 it can rearrange, but the best such structure that was found misses being stable by 0.37 eV where it comes nearest: it has 4 Sb at 2.63 to 2.79 Å and 3 In at 2.96 to 3.03 Å.", "The defect's own relaxation in DD-RSH-CAM gained 0.11 eV at +4, 0.16 eV at +3, 0.13 eV at +2, 0.50 eV at +1, 0.22 eV at 0, 0.09 eV at −1 and 0.08 eV at −2.", "These further numbers aren't settled. By DD-RSH-CAM's own states, at +4, +3, +2, +1, 0, −1 and −2, (+1/0) lies 0.10 eV inside the conduction band.", "In r²SCAN another spin lay about as low at a charge of +2, +1 and 0. The hybrid may not have been run with that spin, so such a charge may be more stable than it seems here.", "The functionals r²SCAN+rVV10, HSE06 and DD-RSH-CAM agree that this defect can turn positive (a donor level), but not on its charges: in r²SCAN+rVV10 it is stable at a charge of +2, +1 and 0; in HSE06 and DD-RSH-CAM at +1 and 0. A level counts here however deep it is, and needn't dope the crystal. Further charges may be stable in HSE06 and DD-RSH-CAM. No level has a value in two of them. These results aren't independent: each hybrid starts from r²SCAN+rVV10's structures and spins and tries no other charge, and r²SCAN+rVV10 takes HSE06's band edges.", "The remaining notes are on the crystal's structure and ground state.", "In r²SCAN+rVV10, a gap as narrow as this crystal's is often half the real one, or less."]}, "run_times": {"this_property": ["Our DFT code, r²SCAN DFPT permittivity and Born charges with their ground state (2 atoms, 8×8×8 k-mesh, 13×13×13 k-mesh for the density and further k-points of its own for the field's response): 20 s on 4 vCPUs (Intel Xeon).", "Our DFT code, RPA@r²SCAN dielectric matrix at one q-point with its ground state (2 atoms, 2×2×2 k-mesh, 622 empty bands, 150 eV screening cutoff): 5 s on 4 vCPUs (Intel Xeon).", "Our DFT code, DD-RSH-CAM single point (2 atoms, 6×6×6 k-mesh): 8 s on 16 vCPUs (Intel Xeon).", "Our DFT code, DD-RSH-CAM's screened stand-in single point with band energies (2 atoms, 6×6×6 k-mesh, bands at 2 k-points): 13 s on 16 vCPUs (Intel Xeon).", "Our DFT code, r²SCAN single point, 2 runs (2 atoms): 3 s (8×8×8 k-mesh) and 7 s (5×5×5 k-mesh) on 4 vCPUs (Intel Xeon).", "Our DFT code, r²SCAN single point with band energies, 4 runs (2 atoms, 7×7×7 k-mesh): from 4 s (bands at 4 k-points) to 12 s (bands at 2 k-points) on 4 vCPUs (Intel Xeon), summing to 30 s.", "Our DFT code, HSE06 single point (2 atoms, 6×6×6 k-mesh): 5 s on 16 vCPUs (Intel Xeon).", "Our DFT code, HSE06 single point with band energies, 3 runs (2 atoms, 6×6×6 k-mesh, bands at 2 k-points): 9 to 46 s each on 16 vCPUs (Intel Xeon), summing to 65 s.", "Our DFT code, r²SCAN DFPT permittivity and Born charges with their ground state (2 atoms, 5×5×5 k-mesh): 37 s on 4 vCPUs (Intel Xeon).", "Our DFT code, r²SCAN DFPT Γ-point phonons with their ground state (2 atoms, 5×5×5 k-mesh): 40 s on 4 vCPUs (Intel Xeon).", "pydefect, finite-size charge corrections, 46 runs: 1 to 3 s each on 4 vCPUs, summing to 97 s.", "Its runs, timed or not, include those on the perfect crystal, and the semilocal search for the defect's structures."]}}